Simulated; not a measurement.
{"formula": "CuHg2BS4", "space_group": "I-4", "property": "orbital make-up of the electronic states", "method": {"name": "r²SCAN, with Löwdin's projections of the states", "program": "our DFT code", "known_error": "In our tests on 61 crystals, our DFT code and VASP agreed within 0.05 eV on a centre and 1 point on a share nine times in ten, but another choice of orbitals often changes a share by 10 to 60% of itself, and typically moves a centre by 0.1 eV, or by 0.3 for an early metal's d and 0.7 for a metal's p."}, "notes": ["Our DFT code projects the states on free atoms' orbitals, made orthogonal by Löwdin's method, and our own script averages over energy, so counts and shares are approximate.", "A shell's centre is the mean energy of the middle 80% of its filled states, over all its element's atoms, and its marks are the means around their 10% and 90% points. Its count includes its share of the bonds, so a formally empty shell has one too.", "Energies are from the valence-band top, and states are counted down to −12 eV, or −17 for Hg 5d, B 2p and S 3p. A shell may have gaps between its marks, so its centre is a mean and needn't be a level. Weight in a distant band can pull a mark far out, and the centre too.", "The shares of the highest filled and the lowest empty state are means over any states that are degenerate with them. Those within 0.3 eV can differ, since a flatter band nearby can outweigh that state.", "These states are calculated without spin–orbit coupling, which would split Hg 5d.", "The remaining notes are on the crystal's structure and ground state.", "The ground state's two gaps alone don't show whether spin–orbit coupling has inverted the bands.", "r²SCAN puts Cu's and Ag's filled d levels too high, so such a compound's gap is typically 0.6 to 1.1 eV too narrow, and can close."], "caution": "Some of these results are doubtful; see the notes after them.", "values": {"filled_shells": {"Cu 3d": {"electrons_per_atom": 9.8, "centre_eV": -1.61, "lower_mark_eV": -3.5, "upper_mark_eV": -0.5}, "Hg 5d": {"electrons_per_atom": 10.0, "centre_eV": -7.11, "lower_mark_eV": -7.7, "upper_mark_eV": -5.4}, "B 2p": {"electrons_per_atom": 2.3, "centre_eV": null, "lower_mark_eV": null, "upper_mark_eV": -3.3}, "S 3p": {"electrons_per_atom": 4.7, "centre_eV": -3.84, "lower_mark_eV": -7.5, "upper_mark_eV": -0.9}}, "shares_within_0.3_eV_of_the_valence_band_top_percent": {"S 3p": 52, "Cu 3d": 40, "Hg 5d": 3, "B 2p": 1, "the rest": 4}, "shares_within_0.3_eV_of_the_conduction_band_bottom_percent": {"S 3p": 28, "Cu 3d": 3, "Hg 5d": 1, "the rest": 68}, "shares_of_the_highest_filled_state_percent": {"S 3p": 55, "Cu 3d": 39, "Hg 5d": 3, "the rest": 3}, "shares_of_the_lowest_empty_state_percent": {"S 3p": 18, "Hg 5d": 1, "Cu 3d": 1, "the rest": 81}}, "structure": {"cell": {"a": 5.493, "c": 10.195}, "sites": [["Cu", "2a", 0, 0, 0], ["Hg", "2b", 0, 0, 0.5], ["Hg", "2c", 0, 0.5, 0.25], ["B", "2d", 0, 0.5, 0.75], ["S", "8g", 0.1786, 0.2794, 0.8638]], "relaxed_in": "r²SCAN", "starting_structure": "a calculated one from the Alexandria database"}, "ground_state": {"method": "r²SCAN", "program": "our DFT code", "energy_above_hull_meV_per_atom": 34, "magnetic_order": "none"}, "notes_on_the_results": {"notes": ["Part of B 2p lies far down, among the s bands, which pull its lower mark down to −13.8 eV, and can pull its centre too, which comes out at −7.87 eV, so neither is given as a value.", "The rest of the states lies in shells that aren't named, such as most elements' outer s, or in no orbital, as between the atoms. At the conduction-band bottom it is so large that the named shells are a poor description. Most metals' empty p shells aren't projected on, so their neighbours' counts and shares take in part of that weight."]}, "run_times": {"this_property": ["Our DFT code, r²SCAN single point with density of states (8 atoms, 6×6×6 k-mesh, 12×12×12 k-mesh for the density of states): 17 s on 16 vCPUs (AMD EPYC)."]}}